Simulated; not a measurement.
{"material": "amorphous Lu₀.₇Zr₀.₃O₁.₆₅ on 4H-SiC", "family": "amorphous insulators on GaN and silicon carbide", "design": {"channel": "4H-SiC", "host": "Lu", "guest": "Zr", "share": 0.3, "nitrogen": 0}, "what": "one cell of amorphous Lu₀.₇Zr₀.₃O₁.₆₅", "formula": "Lu26Zr11O61", "method": "Quenched from the melt with the learned potential PET-MAD, which also gave the vibrations, and relaxed with its cell in r²SCAN (our DFT code). The gap with vibrations is from one snapshot, so its difference from the gap at rest is noisy. A gap is at Γ. It passes over one filled level for every 20 anions, and up to as many empty ones that are spread over fewer than ten atoms. The optical permittivity is from r²SCAN in VASP.", "check_against_measurements": {"summary": "Barriers for holes were compared with 18 photoemission values from three groups, mostly of simple oxides on GaN. A change of insulator within one group's values was 0.63 eV off, against 1.03 eV for predicting no change, but among the metal oxides alone it was hardly better than predicting no change. Barriers for electrons failed the same check (1.6 eV off, no better than no change), and oxynitrides, the interface's own dipole and the other properties are unchecked.", "properties": {"barrier for holes": {"bar": "missed, with an error in a change of 0.63 eV, where 0.5 was allowed and predicting no change gives 1.03", "least_change_taken_as_resolved": "0.65 eV"}}, "failed": {"barrier for electrons": "an error in a change of 1.63 eV, against a bar of 0.50 and 1.60 for predicting no change"}}, "known_limit": "Against 12 measured cases on GaN and SiC, ten of this method's conduction edges were within about 0.8 eV, as often high as low. MgO's was about 3 eV too low, and that of an oxide of Al and Ti 1.5 eV too high. So a change in the barrier for electrons between insulators was no better than predicting none.", "caveats": ["By our own rule, a cell is partly crystallised if its cations' strongest Bragg peak is over half a perfect crystal's. Glassy ones have 0.15 to 0.4 of it, and some lie between.", "The hybrid's gaps of these glasses can miss those of real films by about 2 eV either way. Silica's is 9.9 eV against a measured 8.9 (Afanas'ev and Stesmans, 2000), and MgO's barriers on GaN are 2.3 eV for holes and 0.1 for electrons, against a measured 1.2 and 2.8 (Supardan and colleagues, 2019)."], "quench_ps": 14.1, "partly_crystallised": true, "density_g_cm3": 8.219, "optical_permittivity_zz": 3.91, "gap_ev": {"r2scan": 4.22, "hse06": 5.373, "dielectric_dependent_pbe0": 6.181, "dielectric_dependent_pbe0_with_vibrations": 5.687}, "cations": {"Lu": {"anions_around": 6.538, "median_bond_angstrom": 2.246}, "Zr": {"anions_around": 6.091, "median_bond_angstrom": 2.106}}, "largest_force_left_ev_angstrom": 0.322, "structure_from_learned_potential": {"lattice_angstrom": [[10.983, 0.0, 0.0], [0.0, 10.983, 0.0], [0.0, 0.0, 10.983]], "sites_fractional": [["O", 0.8752, 0.9691, 0.8103], ["Lu", 0.8327, 0.1901, 0.4625], ["Lu", 0.7551, 0.803, 0.0573], ["O", 0.3786, 0.0013, 0.1083], ["Lu", 0.502, 0.2718, 0.795], ["Lu", 0.7856, 0.4957, 0.2121], ["O", 0.9481, 0.4654, 0.0931], ["O", 0.6837, 0.2877, 0.5485], ["Zr", 0.3248, 0.3331, 0.5602], ["O", 0.5874, 0.0719, 0.7828], ["O", 0.8991, 0.6011, 0.3418], ["O", 0.1215, 0.9945, 0.0352], ["O", 0.1134, 0.6924, 0.1685], ["O", 0.8838, 0.8598, 0.1955], ["Zr", 0.2416, 0.4094, 0.8994], ["Lu", 0.2558, 0.5667, 0.2405], ["O", 0.7641, 0.7926, 0.6271], ["O", 0.4443, 0.42, 0.6698], ["O", 0.1452, 0.5411, 0.8267], ["Lu", 0.5269, 0.6552, 0.3021], ["O", 0.6612, 0.5277, 0.374], ["Lu", 0.1256, 0.6353, 0.6527], ["O", 0.924, 0.5822, 0.5936], ["O", 0.6918, 0.3054, 0.8185], ["O", 0.4773, 0.6488, 0.823], ["O", 0.9042, 0.2401, 0.7839], ["O", 0.4464, 0.1723, 0.6178], ["O", 0.3986, 0.3477, 0.4028], ["O", 0.6099, 0.8155, 0.9402], ["Lu", 0.0521, 0.6144, 0.9941], ["O", 0.9912, 0.0891, 0.5308], ["Lu", 0.5223, 0.6088, 0.0028], ["O", 0.6741, 0.6434, 0.1334], ["Lu", 0.4928, 0.6004, 0.6407], ["O", 0.9059, 0.7462, 0.9497], ["O", 0.2882, 0.2582, 0.7952], ["O", 0.1341, 0.058, 0.7835], ["Zr", 0.4772, 0.0404, 0.2622], ["Lu", 0.0443, 0.9045, 0.8744], ["O", 0.649, 0.7695, 0.3957], ["Zr", 0.7719, 0.6642, 0.4903], ["Lu", 0.5368, 0.993, 0.9686], ["Lu", 0.2545, 0.121, 0.9561], ["O", 0.0927, 0.1761, 0.2606], ["Lu", 0.5924, 0.3494, 0.3962], ["Zr", 0.0159, 0.7579, 0.3171], ["O", 0.9184, 0.2174, 0.094], ["Lu", 0.841, 0.6855, 0.7673], ["O", 0.7625, 0.0589, 0.6111], ["O", 0.126, 0.4302, 0.2936], ["Lu", 0.1584, 0.0618, 0.413], ["Zr", 0.4472, 0.3245, 0.1009], ["O", 0.5479, 0.2151, 0.2249], ["O", 0.1119, 0.9155, 0.283], ["O", 0.1063, 0.2929, 0.9527], ["O", 0.9386, 0.3296, 0.5468], ["Lu", 0.2482, 0.8469, 0.1276], ["Lu", 0.8595, 0.3544, 0.9465], ["O", 0.6084, 0.0483, 0.4072], ["Zr", 0.7672, 0.1134, 0.8081], ["O", 0.1762, 0.7699, 0.9291], ["O", 0.3452, 0.75, 0.2748], ["Zr", 0.7412, 0.1962, 0.157], ["O", 0.3475, 0.9973, 0.3741], ["Lu", 0.3206, 0.8047, 0.4723], ["O", 0.4635, 0.187, 0.9716], ["Lu", 0.2964, 0.0324, 0.6696], ["Lu", 0.9914, 0.0374, 0.1727], ["O", 0.2169, 0.1818, 0.5559], ["Lu", 0.0606, 0.2136, 0.6731], ["Lu", 0.7949, 0.4035, 0.6719], ["Lu", 0.0263, 0.4755, 0.4524], ["O", 0.433, 0.426, 0.9431], ["O", 0.894, 0.8318, 0.4379], ["O", 0.1739, 0.4427, 0.5818], ["O", 0.7229, 0.0904, 0.9948], ["Lu", 0.7455, 0.9205, 0.3301], ["O", 0.6863, 0.5658, 0.6313], ["O", 0.4484, 0.5031, 0.1812], ["Zr", 0.3444, 0.7732, 0.8488], ["O", 0.6183, 0.9472, 0.1763], ["O", 0.7726, 0.3166, 0.3071], ["O", 0.7006, 0.3622, 0.0779], ["O", 0.8327, 0.0888, 0.287], ["Lu", 0.916, 0.9224, 0.6126], ["O", 0.0107, 0.7794, 0.7187], ["O", 0.1867, 0.9235, 0.5521], ["O", 0.3807, 0.7286, 0.0311], ["O", 0.1995, 0.4883, 0.066], ["Zr", 0.0885, 0.3254, 0.1446], ["O", 0.8672, 0.5068, 0.8352], ["O", 0.3591, 0.9596, 0.8557], ["Zr", 0.572, 0.0423, 0.5897], ["O", 0.2797, 0.2658, 0.1086], ["O", 0.4498, 0.9114, 0.5991], ["O", 0.1349, 0.6689, 0.4362], ["O", 0.2995, 0.717, 0.6734], ["O", 0.4266, 0.6325, 0.4647]]}, "structure_after_r2scan": {"lattice_angstrom": [[10.925, 0.432, -0.019], [0.432, 10.998, 0.512], [-0.019, 0.512, 11.018]], "sites_fractional": [["O", 0.8639, 0.9737, 0.9647], ["Lu", 0.831, 0.1989, 0.4177], ["Lu", 0.7914, 0.805, 0.0476], ["O", 0.3573, 0.0029, 0.0376], ["Lu", 0.5107, 0.2334, 0.8451], ["Lu", 0.8116, 0.5004, 0.2082], ["O", 0.9856, 0.4695, 0.1071], ["O", 0.6886, 0.2924, 0.5245], ["Zr", 0.3112, 0.306, 0.6035], ["O", 0.6342, 0.0488, 0.8129], ["O", 0.9009, 0.6015, 0.3379], ["O", 0.1033, 0.9946, 0.025], ["O", 0.1183, 0.6961, 0.1852], ["O", 0.8776, 0.8673, 0.2034], ["Zr", 0.2302, 0.4027, 0.8607], ["Lu", 0.2896, 0.5806, 0.3694], ["O", 0.7359, 0.8496, 0.6536], ["O", 0.3916, 0.387, 0.7501], ["O", 0.0665, 0.5102, 0.8445], ["Lu", 0.5428, 0.6997, 0.2157], ["O", 0.6646, 0.5544, 0.3423], ["Lu", 0.1084, 0.6269, 0.6604], ["O", 0.8949, 0.575, 0.5915], ["O", 0.6845, 0.2882, 0.8024], ["O", 0.5066, 0.6196, 0.8123], ["O", 0.919, 0.2699, 0.7794], ["O", 0.4347, 0.1584, 0.6802], ["O", 0.4095, 0.4164, 0.4896], ["O", 0.6791, 0.7761, 0.896], ["Lu", 0.0887, 0.6168, 0.016], ["O", 0.994, 0.0728, 0.4893], ["Lu", 0.642, 0.5592, 0.9466], ["O", 0.7028, 0.6384, 0.1098], ["Lu", 0.4565, 0.5504, 0.6485], ["O", 0.935, 0.7282, 0.9404], ["O", 0.1918, 0.2612, 0.7628], ["O", 0.1543, 0.0259, 0.7734], ["Zr", 0.421, 0.1187, 0.1546], ["Lu", 0.0301, 0.9011, 0.8674], ["O", 0.6078, 0.7847, 0.3858], ["Zr", 0.7474, 0.6518, 0.4646], ["Lu", 0.5383, 0.9201, 0.955], ["Lu", 0.2098, 0.1241, 0.9284], ["O", 0.0331, 0.1916, 0.2494], ["Lu", 0.5769, 0.3868, 0.3835], ["Zr", 0.0126, 0.7635, 0.3166], ["O", 0.8519, 0.1983, 0.0148], ["Lu", 0.8249, 0.7041, 0.775], ["O", 0.9033, 0.0419, 0.7265], ["O", 0.155, 0.4356, 0.3163], ["Lu", 0.1638, 0.0627, 0.3861], ["Zr", 0.4037, 0.3985, 0.1202], ["O", 0.5253, 0.2622, 0.2275], ["O", 0.1013, 0.923, 0.274], ["O", 0.1079, 0.2878, 0.9907], ["O", 0.9342, 0.3194, 0.525], ["Lu", 0.2393, 0.8517, 0.1264], ["Lu", 0.9204, 0.3828, 0.9333], ["O", 0.734, 0.0376, 0.4849], ["Zr", 0.8024, 0.1318, 0.8523], ["O", 0.1921, 0.7726, 0.9504], ["O", 0.3529, 0.7522, 0.2722], ["Zr", 0.6944, 0.2495, 0.1221], ["O", 0.3677, 0.016, 0.2961], ["Lu", 0.401, 0.8448, 0.4307], ["O", 0.3516, 0.2531, 0.9662], ["Lu", 0.315, 0.0075, 0.6564], ["Lu", 0.9509, 0.0447, 0.1376], ["O", 0.2175, 0.1736, 0.5366], ["Lu", 0.0406, 0.1775, 0.6544], ["Lu", 0.7826, 0.3971, 0.6572], ["Lu", 0.0255, 0.4748, 0.4598], ["O", 0.5323, 0.403, 0.0009], ["O", 0.8585, 0.8116, 0.4328], ["O", 0.1724, 0.4492, 0.5934], ["O", 0.5795, 0.1315, 0.0343], ["Lu", 0.7216, 0.9288, 0.3119], ["O", 0.6478, 0.5537, 0.5886], ["O", 0.4405, 0.5143, 0.2412], ["Zr", 0.3626, 0.7243, 0.8706], ["O", 0.619, 0.8817, 0.1429], ["O", 0.7478, 0.3316, 0.2791], ["O", 0.7598, 0.4093, 0.0505], ["O", 0.7781, 0.1041, 0.238], ["Lu", 0.9049, 0.9221, 0.5752], ["O", 0.9981, 0.7886, 0.7066], ["O", 0.2398, 0.9214, 0.5139], ["O", 0.445, 0.7396, 0.0319], ["O", 0.2497, 0.4805, 0.0317], ["Zr", 0.1157, 0.3336, 0.1772], ["O", 0.7907, 0.5191, 0.8257], ["O", 0.4053, 0.8896, 0.8092], ["Zr", 0.625, 0.0029, 0.6328], ["O", 0.2906, 0.2538, 0.1919], ["O", 0.4854, 0.9405, 0.566], ["O", 0.112, 0.6634, 0.4537], ["O", 0.2719, 0.6092, 0.766], ["O", 0.3705, 0.6665, 0.5112]]}, "run_times": ["r²SCAN and HSE06 on the channel's crystal in our DFT code (8 atoms): 8 s on 16 vCPUs (Intel Xeon).", "melt, quench and vibrations of the glass with PET-MAD, 6 runs (98 atoms): 1,719 to 1,880 s each on 4 vCPUs (AMD EPYC).", "r²SCAN relaxation of the glass in our DFT code, 6 runs (98 atoms): 248 to 1,108 s each on 16 vCPUs (AMD EPYC, Intel Xeon).", "levels of the glass in our DFT code, once with HSE06 and twice with dielectric-dependent PBE0, 6 runs (98 atoms): 368 to 1,515 s each on 16 vCPUs (AMD EPYC, Intel Xeon).", "melt and quench of the insulator on the channel with PET-MAD, 10 runs (270 atoms): 746 to 1,588 s each on 16 vCPUs (AMD EPYC, Intel Xeon).", "r²SCAN relaxation of the stack in our DFT code, 10 runs (366 atoms): 353 to 1,297 s each on 16 vCPUs (Intel Xeon)."]}